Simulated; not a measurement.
{"formula": "Pd2TiSn", "space_group": "Fm-3m", "property": "relaxed structure and ground state", "method": {"name": "AM05", "program": "VASP 6.6.1", "in_general": "The crystal is relaxed with density functional theory in VASP, a plane-wave PAW code, using AM05, a GGA functional, with spin. DFT starts from a learned potential's guess (PET-MAD or PET-OMat) where that lies near the starting structure, and from the starting structure too where the guess goes far. A few collinear magnetic orders are tried wherever a moment survives, and the relaxation keeps the starting symmetry unless such an order lowers it. All this is at 0 K, for perfectly ordered crystals, without zero-point energy, spin–orbit coupling, a Hubbard U or long-range dispersion forces. VASP gives the energies, forces and stresses, and our own optimiser moves the atoms and the cell, with the stress corrected for the finite cutoff."}, "structure": {"cell": {"a": 6.372}, "sites": [["Pd", "8c", 0.25, 0.25, 0.25], ["Ti", "4a", 0, 0, 0], ["Sn", "4b", 0.5, 0.5, 0.5]], "relaxed_in": "AM05", "starting_structure": "a calculated one from the Materials Cloud three-dimensional crystals database, as copied in the data set Massive Atomic Diversity", "before_relaxation": {"space_group": "Fm-3m", "cell": {"a": 6.374}, "sites": [["Pd", "8c", 0.25, 0.25, 0.25], ["Ti", "4a", 0, 0, 0], ["Sn", "4b", 0.5, 0.5, 0.5]]}}, "values": {"volume_Å3_per_atom": 16.17, "density_g_per_cm3": 9.74, "formation_energy_eV_per_atom": -0.643, "band_gap_eV": 0.0, "magnetic_order": "none"}, "notes_on_the_results": {"notes": ["Relaxed Pd₂TiSn: space group Fm-3m, 4 atoms in the primitive cell, 16.17 Å³ per atom, 9.74 g/cm³", "Neighbours: Pd has 4 Ti at 2.76 Å, 4 Sn at 2.76 Å and 6 Pd at 3.19 Å. Ti has 8 Pd at 2.76 Å and 6 Sn at 3.19 Å. Sn has 8 Pd at 2.76 Å and 6 Ti at 3.19 Å.", "Formation energy: −0.643 eV per atom, from fcc Pd (space group Fm-3m), ω-Ti (space group P6/mmm; AM05 puts this form 16 meV per atom lower than hcp Ti) and grey Sn (space group Fd-3m).", "Magnetism: no moments. No lower state came from starting with parallel spins.", "Band gap (AM05): none, so it is a metal. The density of states at the Fermi level, averaged over about 0.1 eV, is 0.61 per eV per atom."]}, "run_times": {"this_calculation": ["VASP, AM05 single point, 3 runs (4 atoms, light settings): from 12 s (7×7×7 k-mesh) to 37 s (7×7×7 k-mesh, spin-polarised) on 16 vCPUs, summing to 63 s.", "The learned potential PET-OMat, finite-difference Hessian to precondition DFT's relaxation, 2 runs (4 atoms): 7 to 12 s each on 4 vCPUs.", "VASP, AM05 relaxation, 2 runs (4 atoms, 3 steps): 78 s (7×7×7 k-mesh) and 93 s (12×12×12 k-mesh) on 16 vCPUs.", "VASP, AM05 single point with band energies (4 atoms, 9×9×9 k-mesh, bands at 72 k-points): 41 s on 16 vCPUs (AMD EPYC).", "Together these used 75 vCPU-minutes."]}}